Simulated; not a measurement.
{"material": "Ir on BAs(110)", "family": "semiconductors under one contact", "design": {"semiconductor": "BAs", "face": "(110)", "contact": "Ir"}, "name": "Ir on BAs(110)", "semiconductor": "BAs", "semiconductor_face": "(110)", "contact": "Ir", "contact_structure": "fcc", "contact_space_group": "Fm-3m", "spin": "none, so any magnetic order is left out", "terminating_element": null, "segregated_element": null, "method": "Periodic cells of alternating semiconductor and contact, each with two interfaces and its own orientation of the contact, which takes the strain. The learned potential PET-MAD chose each cell's endings and arrangement. Our DFT code then relaxed all but the semiconductor's middle in r²SCAN (PAW, 480 eV). A barrier joins r²SCAN's Fermi level to the bulk's HSE06 band edges through the electrostatic potential in that middle, with spin–orbit coupling in the valence edge. It and the interface energy are means of the cell's two interfaces. The interface energy is against the bulk semiconductor and the strained contact, whose strain energy is the learned potential's, at the chemical potentials given, which are in the middle of any range that is left free, and against the pure element for any added atoms. That with no reservoir has each cell at the potentials that favour it least, of those that the two crystals allow. A relaxation has settled once its forces are under 0.12 eV/Å and the next step promises under 0.03 eV, or once they are under 0.35 eV/Å and two steps have gained under 0.03 eV.", "check_against_measurements": {"summary": "The calculated electron barriers were compared with 84 published values, for cleanly laid metals and a few silicides on 16 semiconductors, and their difference between two semiconductors under one contact was 0.42 eV off (root mean square), or 0.38 eV without two partly finished cases. Diamond, SiC, GaN and ZnO were then set aside, as their barriers had been 0.6 to 1.2 eV off in separate checks of changing the contact, and on the other eleven it was 0.30 eV off, against 0.58 eV for predicting none, with barriers that were 0.16 eV too low on average, and nearly 0.4 eV on ZnS, ZnTe and CdTe. The difference between two contacts on one III–V crystal was worse than predicting none, and so was that between two nitrides or other such compounds on Si or Ge. On Ge, counting a later comparison, six of the seven contacts that were calculated under 0.35 eV measure 0.49 to 0.60. The ordered alloys, InAs, GaSb, AlSb, AlP, BP, BAs, BeTe, CdSe, the polar faces of CdS, compound contacts on any of these but Si and Ge, hole barriers, interface energies and the effect of changing the face are unchecked.", "properties": {"electron barrier": {"bar": "missed, with an error in a change of 0.42 eV, against a bar of 0.40 and 1.50 for predicting no change, once two partly finished cases are counted", "least_change_taken_as_resolved": "0.45 eV"}}, "failed": {"a barrier's change between two contacts on one III–V crystal": "an error in a change of 0.22 eV, against a bar of 0.40 and 0.17 for predicting no change", "a barrier's change between two nitrides or other such compounds on Si or Ge": "an error in a change of 0.36 eV, against a bar of 0.40 and 0.26 for predicting no change"}}, "notes": ["arsenic's chemical potential is against its layers as r²SCAN relaxed them, which lie much further apart than in grey arsenic", "every interface is clean and at 0 K; the search lets the outer 3 to 4 Å of each crystal mix, which for a reactive metal can take up most or all of the contact, as that may be only 11 Å thick", "the search is short and can miss the lowest arrangement, and the barriers have no image lowering or band bending", "the k-mesh is shifted to leave out the zone's centre, so states at a band's very edge aren't sampled; a negative barrier means that the Fermi level lies in the band, and its size is rough", "VASP supplied the band edges' small steps from the k-mesh to the true extrema, and the spin–orbit shift"], "caution": "Some of these results are doubtful; see the notes after them.", "electron_barrier_eV": 1.38, "hole_barrier_eV": 0.38, "hse06_band_gap_eV": 1.76, "interface_energy_J_per_m2": 1.07, "interface_energy_with_no_reservoir_J_per_m2": 1.09, "values_are": "means over the cells", "cells_without_a_result": 0, "barrier_standard_error_eV": 0.11, "barrier_standard_error_is": "from these cells' scatter", "chemical_potentials_against_the_elements_eV": {"B": -0.1, "As": -0.1, "Ir": 0.0}, "cells": [{"contact_face": "(110)", "contact_strains_percent": [1.7, 1.7], "area_angstrom2": 64.8, "formula": "As53B50Ir61", "electron_barrier_eV": 1.42, "hole_barrier_eV": 0.34, "interface_energy_J_per_m2": 1.23, "rough_electron_barriers_at_the_semiconductors_upper_and_lower_faces_from_the_field_in_its_middle_eV": [1.52, 1.32], "k_mesh": [4, 4, 1], "largest_force_eV_per_angstrom": 0.103, "relaxation_settled": true, "thickest_mixed_layer_angstrom": 1.2, "contact_atoms": 61, "contact_atoms_over_3.6_angstrom_from_the_semiconductors": 34, "structure_from_the_learned_potential": {"lattice_angstrom": [[6.769, 4.786, 0.0], [-6.769, 4.786, 0.0], [-1.271, 0.495, 36.151]], "species": ["Ir", "Ir", "Ir", "Ir", "Ir", "Ir", "Ir", "Ir", "Ir", "Ir", "Ir", "Ir", "Ir", "Ir", "Ir", "Ir", "Ir", "B", "Ir", "Ir", "B", "B", "As", "As", "As", "As", "As", "As", "B", "As", "B", "B", "As", "B", "B", "As", "As", "B", "B", "As", "B", "As", "B", "As", "B", "As", "B", "As", "B", "As", "B", "As", "B", "As", "B", "As", "B", "As", "B", "As", "B", "As", "B", "As", "B", "As", "B", "As", "B", "As", "B", "As", "B", "As", "B", "As", "B", "As", "B", "As", "B", "As", "B", "As", "B", "As", "B", "As", "B", "As", "B", "As", "B", "As", "B", "As", "B", "As", "As", "B", "As", "B", "B", "B", "As", "As", "B", "B", "As", "As", "As", "As", "B", "B", "As", "As", "B", "B", "As", "As", "As", "Ir", "Ir", "Ir", "B", "Ir", "Ir", "Ir", "Ir", "Ir", "Ir", "Ir", "Ir", "Ir", "Ir", "Ir", "Ir", "Ir", "Ir", "Ir", "Ir", "Ir", "Ir", "Ir", "Ir", "Ir", "Ir", "Ir", "Ir", "Ir", "Ir", "Ir", "Ir", "Ir", "Ir", "Ir", "Ir", "Ir", "Ir", "Ir", "Ir", "Ir", "Ir", "Ir"], "cartesian_positions_angstrom": [[2.731, 5.671, -14.732], [4.979, 4.081, -14.743], [-1.767, 4.124, -14.684], [-4.018, 5.659, -14.706], [0.456, 7.244, -14.682], [0.477, 2.478, -14.67], [2.718, 3.287, -13.406], [-4.097, 3.294, -13.422], [-1.676, 1.654, -13.411], [-1.798, 6.46, -13.353], [0.463, 4.863, -13.343], [-6.275, 4.883, -13.332], [4.994, 4.143, -12.095], [0.516, 7.265, -11.984], [2.679, 5.595, -11.943], [0.582, 2.515, -11.949], [-4.052, 5.668, -11.94], [-2.876, 2.387, -11.922], [-1.798, 4.111, -11.788], [-1.853, 6.684, -10.697], [1.959, 6.917, -10.437], [2.001, 2.127, -10.388], [3.24, 3.852, -10.247], [-3.718, 3.961, -10.216], [-0.375, 8.533, -10.188], [-0.483, 3.31, -9.986], [1.666, 5.98, -8.548], [1.719, 1.248, -8.471], [3.417, 4.878, -8.458], [-1.635, 1.344, -8.457], [-0.005, 0.075, -8.448], [-0.032, 4.707, -8.425], [-1.715, 5.908, -8.435], [-3.414, 4.78, -8.347], [1.664, 7.158, -6.805], [3.414, 3.62, -6.796], [-0.001, 8.383, -6.794], [-1.685, 7.184, -6.794], [1.706, 2.423, -6.768], [-3.408, 3.549, -6.74], [-1.677, 2.41, -6.716], [0.018, 3.592, -6.711], [-3.39, 4.778, -5.073], [1.688, 5.984, -5.087], [0.004, -0.0, -5.086], [-1.694, 5.987, -5.086], [0.003, 4.799, -5.055], [-1.689, 1.191, -5.062], [3.389, 4.787, -5.08], [-5.066, 5.989, -5.085], [-1.692, 7.18, -3.384], [-3.384, 3.59, -3.384], [1.692, 2.393, -3.384], [0.0, 8.376, -3.384], [1.692, 7.18, -3.384], [0.0, 3.59, -3.384], [-1.692, 2.393, -3.384], [3.384, 3.59, -3.384], [-6.769, 4.786, -1.692], [-1.692, 5.983, -1.692], [3.384, 4.786, -1.692], [-5.077, 5.983, -1.692], [-3.384, 4.786, -1.692], [1.692, 5.983, -1.692], [0.0, 4.786, -1.692], [-1.692, 1.197, -1.692], [1.692, 2.393, 0.0], [0.0, 8.376, 0.0], [-1.692, 2.393, 0.0], [3.384, 3.59, 0.0], [-1.692, 7.18, 0.0], [-3.384, 3.59, 0.0], [1.692, 7.18, 0.0], [0.0, 3.59, 0.0], [3.384, 4.786, 1.692], [-5.077, 5.983, 1.692], [0.0, 4.786, 1.692], [-1.692, 1.197, 1.692], [-6.769, 4.786, 1.692], [-1.692, 5.983, 1.692], [-3.384, 4.786, 1.692], [1.692, 5.983, 1.692], [-1.692, 2.393, 3.384], [3.384, 3.59, 3.384], [1.692, 7.18, 3.384], [0.0, 3.59, 3.384], [1.692, 2.393, 3.384], [0.0, 8.376, 3.384], [-1.692, 7.18, 3.384], [-3.384, 3.59, 3.384], [-0.004, 4.794, 5.055], [-1.706, 1.199, 5.077], [-3.394, 4.779, 5.105], [1.699, 5.983, 5.087], [3.386, 4.777, 5.096], [-5.072, 5.982, 5.064], [0.003, 0.004, 5.067], [-1.698, 5.984, 5.075], [-0.009, 3.558, 6.695], [1.682, 2.385, 6.736], [0.001, 8.382, 6.751], [-1.721, 2.414, 6.75], [-1.681, 7.192, 6.751], [1.691, 7.189, 6.796], [3.387, 3.567, 6.804], [-3.4, 3.611, 6.856], [-0.007, 4.737, 8.332], [0.01, 0.054, 8.363], [1.677, 5.876, 8.417], [-1.656, 5.996, 8.42], [-1.694, 1.239, 8.427], [1.624, 1.326, 8.48], [-3.43, 4.932, 8.486], [3.429, 4.778, 8.498], [-0.193, 3.73, 10.12], [-0.211, 8.604, 10.134], [-1.544, 2.127, 10.309], [-1.356, 6.804, 10.308], [3.614, 4.008, 10.571], [-3.569, 4.632, 10.596], [1.631, 6.292, 10.947], [5.643, 5.355, 11.755], [-3.011, 2.498, 11.771], [-2.916, 6.729, 11.776], [0.331, 2.025, 11.869], [-0.576, 5.478, 11.807], [1.533, 3.739, 11.865], [1.371, 8.584, 11.93], [-0.837, 7.781, 13.345], [1.545, 1.361, 13.383], [-0.832, 2.994, 13.369], [3.693, 4.508, 13.386], [-3.026, 4.579, 13.411], [1.468, 6.186, 13.436], [-5.325, 3.791, 14.662], [-0.779, 5.379, 14.661], [-3.043, 2.15, 14.655], [-3.052, 6.949, 14.675], [-0.814, 0.588, 14.676], [1.457, 3.798, 14.696], [3.721, 4.579, 16.037], [1.445, 1.382, 16.054], [1.467, 6.175, 16.086], [-0.788, 2.978, 16.058], [-0.785, 7.777, 16.012], [-3.039, 4.57, 16.049], [1.47, 3.781, 17.405], [-0.794, 0.588, 17.406], [-0.798, 5.372, 17.413], [-3.051, 2.181, 17.393], [-3.049, 6.966, 17.376], [-5.296, 3.774, 17.404], [-0.79, 2.98, 18.726], [3.733, 4.564, 18.705], [-3.046, 4.569, 18.738], [1.457, 6.174, 18.735], [1.465, 1.388, 18.726], [-0.798, 7.771, 18.706], [-3.055, 2.184, 20.066], [1.462, 3.77, 20.088], [-5.306, 3.77, 20.067], [-0.791, 5.374, 20.095], [-0.776, 0.59, 20.082], [-3.041, 6.985, 20.058]]}, "structure_relaxed_in_r2scan": {"lattice_angstrom": [[6.769, 4.786, 0.0], [-6.769, 4.786, 0.0], [-1.28, 0.491, 36.103]], "species": ["Ir", "Ir", "Ir", "Ir", "Ir", "Ir", "Ir", "Ir", "Ir", "Ir", "Ir", "Ir", "Ir", "Ir", "Ir", "Ir", "Ir", "B", "Ir", "Ir", "B", "B", "As", "As", "As", "As", "As", "As", "B", "As", "B", "B", "As", "B", "B", "As", "As", "B", "B", "As", "B", "As", "B", "As", "B", "As", "B", "As", "B", "As", "B", "As", "B", "As", "B", "As", "B", "As", "B", "As", "B", "As", "B", "As", "B", "As", "B", "As", "B", "As", "B", "As", "B", "As", "B", "As", "B", "As", "B", "As", "B", "As", "B", "As", "B", "As", "B", "As", "B", "As", "B", "As", "B", "As", "B", "As", "B", "As", "As", "B", "As", "B", "B", "B", "As", "As", "B", "B", "As", "As", "As", "As", "B", "B", "As", "As", "B", "B", "As", "As", "As", "Ir", "Ir", "Ir", "B", "Ir", "Ir", "Ir", "Ir", "Ir", "Ir", "Ir", "Ir", "Ir", "Ir", "Ir", "Ir", "Ir", "Ir", "Ir", "Ir", "Ir", "Ir", "Ir", "Ir", "Ir", "Ir", "Ir", "Ir", "Ir", "Ir", "Ir", "Ir", "Ir", "Ir", "Ir", "Ir", "Ir", "Ir", "Ir", "Ir", "Ir", "Ir", "Ir"], "cartesian_positions_angstrom": [[2.731, 5.666, -14.728], [4.982, 4.092, -14.718], [-1.766, 4.114, -14.688], [-4.011, 5.658, -14.698], [0.464, 7.247, -14.67], [0.48, 2.487, -14.649], [2.739, 3.287, -13.398], [-4.101, 3.305, -13.419], [-1.685, 1.664, -13.406], [-1.802, 6.48, -13.343], [0.466, 4.87, -13.34], [-6.265, 4.886, -13.323], [5.004, 4.144, -12.097], [0.525, 7.261, -11.976], [2.667, 5.591, -11.923], [0.565, 2.52, -11.965], [-4.044, 5.685, -11.948], [-2.889, 2.394, -11.905], [-1.779, 4.129, -11.8], [-1.842, 6.698, -10.683], [1.992, 6.923, -10.422], [2.005, 2.152, -10.391], [3.229, 3.844, -10.246], [-3.707, 3.972, -10.221], [-0.357, 8.551, -10.191], [-0.472, 3.307, -9.986], [1.667, 5.973, -8.55], [1.71, 1.246, -8.481], [3.408, 4.859, -8.467], [-1.651, 1.332, -8.463], [-0.008, 0.067, -8.448], [-0.035, 4.703, -8.435], [-1.717, 5.91, -8.429], [-3.417, 4.788, -8.356], [1.663, 7.153, -6.798], [3.409, 3.614, -6.79], [-0.005, 8.378, -6.786], [-1.686, 7.179, -6.788], [1.699, 2.42, -6.766], [-3.411, 3.551, -6.745], [-1.682, 2.407, -6.721], [0.012, 3.592, -6.712], [-3.392, 4.779, -5.073], [1.685, 5.98, -5.084], [0.003, 0.002, -5.083], [-1.696, 5.986, -5.081], [-0.001, 4.798, -5.054], [-1.691, 1.19, -5.063], [3.386, 4.787, -5.078], [-5.068, 5.986, -5.082], [-1.692, 7.18, -3.384], [-3.384, 3.59, -3.384], [1.692, 2.393, -3.384], [0.0, 8.376, -3.384], [1.692, 7.18, -3.384], [0.0, 3.59, -3.384], [-1.692, 2.393, -3.384], [3.384, 3.59, -3.384], [-6.769, 4.786, -1.692], [-1.692, 5.983, -1.692], [3.384, 4.786, -1.692], [-5.077, 5.983, -1.692], [-3.384, 4.786, -1.692], [1.692, 5.983, -1.692], [0.0, 4.786, -1.692], [-1.692, 1.197, -1.692], [1.692, 2.393, 0.0], [0.0, 8.376, 0.0], [-1.692, 2.393, 0.0], [3.384, 3.59, 0.0], [-1.692, 7.18, 0.0], [-3.384, 3.59, 0.0], [1.692, 7.18, 0.0], [0.0, 3.59, 0.0], [3.384, 4.786, 1.692], [-5.077, 5.983, 1.692], [0.0, 4.786, 1.692], [-1.692, 1.197, 1.692], [-6.769, 4.786, 1.692], [-1.692, 5.983, 1.692], [-3.384, 4.786, 1.692], [1.692, 5.983, 1.692], [-1.692, 2.393, 3.384], [3.384, 3.59, 3.384], [1.692, 7.18, 3.384], [0.0, 3.59, 3.384], [1.692, 2.393, 3.384], [0.0, 8.376, 3.384], [-1.692, 7.18, 3.384], [-3.384, 3.59, 3.384], [-0.003, 4.794, 5.057], [-1.7, 1.198, 5.075], [-3.388, 4.785, 5.096], [1.7, 5.98, 5.087], [3.39, 4.784, 5.095], [-5.067, 5.984, 5.065], [0.007, 0.009, 5.062], [-1.695, 5.982, 5.069], [0.004, 3.554, 6.696], [1.696, 2.382, 6.739], [0.007, 8.388, 6.747], [-1.712, 2.412, 6.752], [-1.673, 7.194, 6.742], [1.698, 7.207, 6.787], [3.391, 3.564, 6.794], [-3.393, 3.614, 6.844], [-0.006, 4.743, 8.331], [0.028, 0.06, 8.363], [1.681, 5.882, 8.403], [-1.663, 5.996, 8.412], [-1.688, 1.229, 8.436], [1.641, 1.354, 8.514], [-3.424, 4.923, 8.482], [3.43, 4.78, 8.498], [-0.228, 3.757, 10.118], [-0.222, 8.6, 10.111], [-1.497, 2.114, 10.315], [-1.362, 6.838, 10.289], [3.57, 3.998, 10.559], [-3.535, 4.601, 10.595], [1.626, 6.337, 10.9], [5.713, 5.352, 11.774], [-2.989, 2.457, 11.784], [-2.941, 6.743, 11.769], [0.304, 2.094, 11.832], [-0.596, 5.518, 11.785], [1.503, 3.79, 11.869], [1.387, 8.562, 11.906], [-0.824, 7.785, 13.346], [1.504, 1.336, 13.339], [-0.844, 3.011, 13.374], [3.704, 4.502, 13.328], [-3.013, 4.585, 13.372], [1.451, 6.185, 13.404], [-5.327, 3.786, 14.651], [-0.785, 5.382, 14.658], [-3.048, 2.156, 14.654], [-3.074, 6.949, 14.641], [-0.832, 0.588, 14.678], [1.465, 3.798, 14.683], [3.719, 4.576, 15.996], [1.433, 1.383, 16.017], [1.458, 6.165, 16.039], [-0.778, 2.969, 16.029], [-0.793, 7.771, 15.999], [-3.048, 4.574, 16.003], [1.461, 3.772, 17.387], [-0.805, 0.584, 17.381], [-0.8, 5.373, 17.382], [-3.049, 2.188, 17.372], [-3.057, 6.971, 17.342], [-5.305, 3.772, 17.37], [-0.798, 2.979, 18.706], [3.715, 4.564, 18.672], [-3.058, 4.571, 18.697], [1.461, 6.18, 18.695], [1.461, 1.379, 18.692], [-0.81, 7.757, 18.689], [-3.06, 2.181, 20.032], [1.446, 3.758, 20.057], [-5.31, 3.764, 20.045], [-0.797, 5.37, 20.067], [-0.787, 0.584, 20.068], [-3.047, 6.98, 20.019]]}}, {"contact_face": "(311)", "contact_strains_percent": [6.2, -0.4], "area_angstrom2": 64.8, "formula": "As56B54Ir54", "electron_barrier_eV": 1.54, "hole_barrier_eV": 0.22, "interface_energy_J_per_m2": 0.92, "rough_electron_barriers_at_the_semiconductors_upper_and_lower_faces_from_the_field_in_its_middle_eV": [1.63, 1.45], "k_mesh": [4, 4, 1], "largest_force_eV_per_angstrom": 0.074, "relaxation_settled": true, "thickest_mixed_layer_angstrom": 1.5, "contact_atoms": 54, "contact_atoms_over_3.6_angstrom_from_the_semiconductors": 28, "structure_from_the_learned_potential": {"lattice_angstrom": [[6.769, 4.786, 0.0], [-6.769, 4.786, 0.0], [1.927, 1.378, 36.03]], "species": ["Ir", "Ir", "Ir", "Ir", "Ir", "Ir", "Ir", "Ir", "Ir", "Ir", "Ir", "Ir", "Ir", "Ir", "Ir", "B", "As", "B", "B", "As", "As", "B", "B", "As", "B", "As", "As", "As", "B", "As", "B", "B", "As", "B", "B", "As", "As", "B", "B", "As", "B", "As", "As", "B", "B", "As", "As", "B", "B", "As", "B", "As", "B", "As", "B", "As", "B", "As", "B", "As", "B", "As", "B", "As", "B", "As", "B", "As", "B", "As", "B", "As", "B", "As", "B", "As", "B", "As", "B", "As", "B", "As", "B", "As", "B", "As", "B", "As", "B", "As", "B", "As", "B", "As", "B", "As", "B", "As", "B", "As", "B", "As", "B", "As", "B", "As", "As", "As", "As", "B", "B", "B", "B", "B", "B", "B", "As", "As", "As", "As", "As", "As", "As", "As", "Ir", "Ir", "Ir", "Ir", "B", "Ir", "Ir", "Ir", "Ir", "Ir", "Ir", "Ir", "Ir", "Ir", "Ir", "Ir", "Ir", "Ir", "Ir", "Ir", "Ir", "Ir", "Ir", "Ir", "Ir", "Ir", "Ir", "Ir", "Ir", "Ir", "Ir", "Ir", "Ir", "Ir", "Ir", "Ir", "Ir", "Ir", "Ir", "Ir"], "cartesian_positions_angstrom": [[-2.395, 7.581, -15.938], [-1.027, 2.763, -15.96], [1.659, 2.848, -15.926], [0.328, 7.495, -15.954], [-3.802, 2.796, -15.948], [4.346, 5.525, -14.949], [1.621, 5.428, -14.842], [-1.105, 5.35, -14.852], [-2.374, 3.166, -13.707], [3.012, 3.468, -13.661], [-0.961, 7.743, -13.635], [0.288, 3.484, -13.617], [1.708, 7.832, -13.466], [-3.364, 5.568, -13.373], [-0.123, 0.747, -13.346], [4.655, 4.584, -13.106], [1.659, 1.935, -12.178], [0.295, 8.694, -12.178], [-3.656, 3.963, -12.176], [-1.843, 1.639, -11.953], [-1.509, 6.144, -11.937], [0.046, 4.75, -11.908], [3.362, 4.798, -11.872], [1.708, 6.041, -11.789], [1.694, 2.505, -10.172], [0.052, 8.315, -10.154], [3.424, 3.656, -10.144], [-3.439, 3.568, -10.135], [-1.696, 7.193, -10.133], [-0.009, 3.668, -10.128], [-1.684, 2.461, -10.066], [1.703, 7.103, -10.003], [1.694, 1.23, -8.526], [0.022, 0.016, -8.506], [-3.399, 4.818, -8.485], [-1.702, 5.992, -8.46], [-1.675, 1.193, -8.455], [3.406, 4.788, -8.423], [-0.012, 4.802, -8.415], [1.7, 5.939, -8.376], [1.692, 2.397, -6.793], [0.01, 8.382, -6.789], [-3.388, 3.598, -6.782], [-1.689, 7.18, -6.766], [-1.69, 2.394, -6.766], [-0.005, 3.588, -6.755], [3.395, 3.584, -6.756], [1.698, 7.179, -6.74], [-3.382, 4.79, -5.083], [1.695, 5.985, -5.061], [-0.001, -0.0, -5.087], [-1.686, 5.985, -5.076], [0.002, 4.785, -5.068], [-1.694, 1.198, -5.076], [3.385, 4.784, -5.07], [-5.077, 5.986, -5.092], [-1.692, 7.18, -3.384], [-3.384, 3.59, -3.384], [1.692, 2.393, -3.384], [0.0, 8.376, -3.384], [1.692, 7.18, -3.384], [0.0, 3.59, -3.384], [-1.692, 2.393, -3.384], [3.384, 3.59, -3.384], [-6.769, 4.786, -1.692], [-1.692, 5.983, -1.692], [3.384, 4.786, -1.692], [-5.077, 5.983, -1.692], [-3.384, 4.786, -1.692], [1.692, 5.983, -1.692], [0.0, 4.786, -1.692], [-1.692, 1.197, -1.692], [1.692, 2.393, 0.0], [0.0, 8.376, 0.0], [-1.692, 2.393, 0.0], [3.384, 3.59, 0.0], [-1.692, 7.18, 0.0], [-3.384, 3.59, 0.0], [1.692, 7.18, 0.0], [0.0, 3.59, 0.0], [3.384, 4.786, 1.692], [-5.077, 5.983, 1.692], [0.0, 4.786, 1.692], [-1.692, 1.197, 1.692], [-6.769, 4.786, 1.692], [-1.692, 5.983, 1.692], [-3.384, 4.786, 1.692], [1.692, 5.983, 1.692], [-1.692, 2.393, 3.384], [3.384, 3.59, 3.384], [1.692, 7.18, 3.384], [0.0, 3.59, 3.384], [1.692, 2.393, 3.384], [0.0, 8.376, 3.384], [-1.692, 7.18, 3.384], [-3.384, 3.59, 3.384], [-0.004, 4.782, 5.066], [-1.694, 1.197, 5.097], [-3.386, 4.781, 5.067], [1.689, 5.984, 5.091], [3.379, 4.79, 5.068], [-5.077, 5.982, 5.087], [0.004, 0.001, 5.07], [-1.693, 5.981, 5.07], [-1.693, 7.21, 6.733], [-0.003, 3.578, 6.747], [3.377, 3.586, 6.739], [0.006, 8.376, 6.75], [-3.393, 3.582, 6.754], [1.687, 2.4, 6.782], [1.691, 7.176, 6.801], [-1.698, 2.389, 6.815], [-0.017, 4.838, 8.348], [-3.39, 4.864, 8.343], [0.011, 0.023, 8.391], [3.38, 4.78, 8.392], [-1.69, 6.027, 8.408], [1.672, 1.246, 8.522], [1.703, 5.993, 8.538], [-1.699, 1.19, 8.552], [-0.094, 3.826, 10.122], [-3.347, 3.836, 10.099], [0.021, 8.525, 10.155], [3.397, 3.696, 10.158], [-1.651, 6.946, 10.634], [1.575, 2.298, 10.771], [1.79, 7.044, 10.795], [-1.738, 2.207, 10.828], [-3.173, 6.369, 12.215], [-4.573, 4.715, 12.068], [-1.823, 4.66, 12.016], [0.869, 4.847, 12.125], [3.573, 5.022, 12.155], [6.328, 4.979, 12.165], [-1.81, 7.681, 13.264], [-3.205, 2.641, 13.195], [-0.442, 2.671, 13.224], [0.834, 7.437, 13.252], [2.227, 2.854, 13.3], [-3.19, 5.399, 14.336], [-5.884, 5.385, 14.429], [-0.501, 5.387, 14.374], [2.21, 5.37, 14.432], [4.953, 5.368, 14.441], [-1.841, 3.198, 15.457], [2.224, 7.992, 15.472], [0.857, 3.207, 15.557], [3.592, 3.25, 15.595], [-0.478, 8.012, 15.572], [-0.479, 1.052, 16.712], [3.569, 5.818, 16.678], [-4.525, 5.845, 16.682], [-1.842, 5.828, 16.659], [0.858, 5.844, 16.693], [0.888, 8.45, 17.825], [4.934, 3.592, 17.895], [-3.184, 3.672, 17.732], [-0.503, 3.652, 17.8], [2.228, 3.611, 17.852], [2.231, 6.305, 18.922], [-0.51, 6.287, 18.997], [-1.866, 1.488, 18.917], [0.908, 1.495, 18.99], [-3.191, 6.254, 19.022]]}, "structure_relaxed_in_r2scan": {"lattice_angstrom": [[6.769, 4.786, 0.0], [-6.769, 4.786, 0.0], [1.943, 1.411, 35.971]], "species": ["Ir", "Ir", "Ir", "Ir", "Ir", "Ir", "Ir", "Ir", "Ir", "Ir", "Ir", "Ir", "Ir", "Ir", "Ir", "B", "As", "B", "B", "As", "As", "B", "B", "As", "B", "As", "As", "As", "B", "As", "B", "B", "As", "B", "B", "As", "As", "B", "B", "As", "B", "As", "As", "B", "B", "As", "As", "B", "B", "As", "B", "As", "B", "As", "B", "As", "B", "As", "B", "As", "B", "As", "B", "As", "B", "As", "B", "As", "B", "As", "B", "As", "B", "As", "B", "As", "B", "As", "B", "As", "B", "As", "B", "As", "B", "As", "B", "As", "B", "As", "B", "As", "B", "As", "B", "As", "B", "As", "B", "As", "B", "As", "B", "As", "B", "As", "As", "As", "As", "B", "B", "B", "B", "B", "B", "B", "As", "As", "As", "As", "As", "As", "As", "As", "Ir", "Ir", "Ir", "Ir", "B", "Ir", "Ir", "Ir", "Ir", "Ir", "Ir", "Ir", "Ir", "Ir", "Ir", "Ir", "Ir", "Ir", "Ir", "Ir", "Ir", "Ir", "Ir", "Ir", "Ir", "Ir", "Ir", "Ir", "Ir", "Ir", "Ir", "Ir", "Ir", "Ir", "Ir", "Ir", "Ir", "Ir", "Ir", "Ir"], "cartesian_positions_angstrom": [[-2.425, 7.543, -15.918], [-1.062, 2.789, -15.952], [1.635, 2.834, -15.901], [0.302, 7.45, -15.944], [-3.816, 2.71, -15.929], [4.374, 5.503, -14.928], [1.605, 5.385, -14.832], [-1.102, 5.352, -14.858], [-2.393, 3.11, -13.712], [2.999, 3.467, -13.628], [-0.976, 7.751, -13.629], [0.263, 3.505, -13.58], [1.709, 7.811, -13.466], [-3.336, 5.584, -13.394], [-0.126, 0.784, -13.358], [4.643, 4.59, -13.071], [1.673, 1.933, -12.184], [0.277, 8.711, -12.21], [-3.638, 3.976, -12.206], [-1.842, 1.624, -11.94], [-1.503, 6.141, -11.93], [0.043, 4.763, -11.876], [3.353, 4.782, -11.852], [1.703, 6.036, -11.777], [1.698, 2.492, -10.174], [0.046, 8.318, -10.167], [3.421, 3.646, -10.125], [-3.435, 3.566, -10.151], [-1.702, 7.182, -10.136], [-0.004, 3.663, -10.116], [-1.685, 2.448, -10.066], [1.702, 7.113, -10.017], [1.694, 1.218, -8.526], [0.017, 0.01, -8.503], [-3.394, 4.812, -8.487], [-1.7, 5.989, -8.456], [-1.678, 1.191, -8.449], [3.402, 4.79, -8.415], [-0.01, 4.802, -8.407], [1.7, 5.948, -8.38], [1.693, 2.395, -6.792], [0.009, 8.381, -6.786], [-3.387, 3.595, -6.782], [-1.688, 7.183, -6.764], [-1.689, 2.395, -6.761], [-0.004, 3.586, -6.751], [3.393, 3.583, -6.752], [1.696, 7.181, -6.738], [-3.38, 4.789, -5.084], [1.694, 5.984, -5.059], [0.001, 0.001, -5.085], [-1.686, 5.983, -5.075], [0.004, 4.786, -5.067], [-1.695, 1.195, -5.074], [3.384, 4.785, -5.068], [-5.075, 5.983, -5.09], [-1.692, 7.18, -3.384], [-3.384, 3.59, -3.384], [1.692, 2.393, -3.384], [0.0, 8.376, -3.384], [1.692, 7.18, -3.384], [0.0, 3.59, -3.384], [-1.692, 2.393, -3.384], [3.384, 3.59, -3.384], [-6.769, 4.786, -1.692], [-1.692, 5.983, -1.692], [3.384, 4.786, -1.692], [-5.077, 5.983, -1.692], [-3.384, 4.786, -1.692], [1.692, 5.983, -1.692], [0.0, 4.786, -1.692], [-1.692, 1.197, -1.692], [1.692, 2.393, 0.0], [0.0, 8.376, 0.0], [-1.692, 2.393, 0.0], [3.384, 3.59, 0.0], [-1.692, 7.18, 0.0], [-3.384, 3.59, 0.0], [1.692, 7.18, 0.0], [0.0, 3.59, 0.0], [3.384, 4.786, 1.692], [-5.077, 5.983, 1.692], [0.0, 4.786, 1.692], [-1.692, 1.197, 1.692], [-6.769, 4.786, 1.692], [-1.692, 5.983, 1.692], [-3.384, 4.786, 1.692], [1.692, 5.983, 1.692], [-1.692, 2.393, 3.384], [3.384, 3.59, 3.384], [1.692, 7.18, 3.384], [0.0, 3.59, 3.384], [1.692, 2.393, 3.384], [0.0, 8.376, 3.384], [-1.692, 7.18, 3.384], [-3.384, 3.59, 3.384], [-0.002, 4.786, 5.068], [-1.692, 1.195, 5.093], [-3.384, 4.786, 5.069], [1.691, 5.982, 5.088], [3.381, 4.793, 5.066], [-5.075, 5.982, 5.086], [0.006, 0.003, 5.07], [-1.691, 5.982, 5.068], [-1.691, 7.21, 6.733], [-0.0, 3.577, 6.748], [3.38, 3.592, 6.738], [0.01, 8.378, 6.751], [-3.389, 3.584, 6.757], [1.692, 2.402, 6.781], [1.695, 7.177, 6.797], [-1.696, 2.389, 6.811], [-0.016, 4.847, 8.352], [-3.384, 4.865, 8.364], [0.024, 0.033, 8.397], [3.384, 4.779, 8.405], [-1.685, 6.026, 8.4], [1.68, 1.249, 8.515], [1.706, 5.987, 8.523], [-1.693, 1.183, 8.536], [-0.107, 3.841, 10.108], [-3.351, 3.805, 10.091], [0.036, 8.544, 10.136], [3.4, 3.677, 10.14], [-1.62, 6.953, 10.603], [1.556, 2.321, 10.768], [1.769, 7.039, 10.791], [-1.722, 2.211, 10.818], [-3.174, 6.381, 12.14], [-4.577, 4.718, 12.045], [-1.834, 4.66, 12.004], [0.868, 4.839, 12.12], [3.576, 4.988, 12.142], [6.315, 4.947, 12.165], [-1.814, 7.665, 13.245], [-3.199, 2.637, 13.178], [-0.448, 2.659, 13.202], [0.838, 7.443, 13.237], [2.234, 2.835, 13.269], [-3.189, 5.373, 14.326], [-5.882, 5.36, 14.394], [-0.492, 5.353, 14.357], [2.216, 5.352, 14.391], [4.949, 5.361, 14.405], [-1.838, 3.198, 15.43], [2.215, 7.974, 15.439], [0.862, 3.19, 15.523], [3.589, 3.247, 15.564], [-0.483, 7.989, 15.537], [-0.484, 1.056, 16.675], [3.566, 5.83, 16.655], [-4.519, 5.847, 16.653], [-1.851, 5.833, 16.624], [0.853, 5.831, 16.658], [0.88, 8.467, 17.777], [4.923, 3.633, 17.846], [-3.19, 3.679, 17.697], [-0.488, 3.66, 17.751], [2.224, 3.613, 17.812], [2.212, 6.307, 18.896], [-0.509, 6.295, 18.935], [-1.842, 1.492, 18.903], [0.899, 1.456, 18.933], [-3.186, 6.255, 18.97]]}}, {"contact_face": "(100)", "contact_strains_percent": [1.7, -4.2], "area_angstrom2": 64.8, "formula": "As56B56Ir63", "electron_barrier_eV": 1.17, "hole_barrier_eV": 0.59, "interface_energy_J_per_m2": 1.06, "k_mesh": [4, 4, 1], "largest_force_eV_per_angstrom": 0.087, "relaxation_settled": true, "thickest_mixed_layer_angstrom": 0.0, "contact_atoms": 63, "contact_atoms_over_3.6_angstrom_from_the_semiconductors": 37, "structure_from_the_learned_potential": {"lattice_angstrom": [[6.769, 4.786, 0.0], [-6.769, 4.786, 0.0], [0.549, 0.8, 37.268]], "species": ["Ir", "Ir", "Ir", "Ir", "Ir", "Ir", "Ir", "Ir", "Ir", "Ir", "Ir", "Ir", "Ir", "Ir", "Ir", "Ir", "Ir", "Ir", "B", "B", "As", "As", "B", "B", "As", "As", "As", "As", "As", "B", "B", "B", "As", "B", "B", "B", "As", "As", "B", "B", "As", "As", "B", "As", "B", "As", "B", "As", "B", "As", "B", "As", "B", "As", "B", "As", "B", "As", "B", "As", "B", "As", "B", "As", "B", "As", "B", "As", "B", "As", "B", "As", "B", "As", "B", "As", "B", "As", "B", "As", "B", "As", "B", "As", "B", "As", "B", "As", "B", "As", "B", "As", "B", "As", "B", "As", "B", "As", "B", "B", "As", "As", "B", "B", "As", "As", "As", "As", "B", "B", "As", "As", "B", "B", "B", "As", "B", "B", "B", "As", "As", "As", "As", "As", "B", "B", "As", "As", "B", "B", "Ir", "Ir", "Ir", "Ir", "Ir", "Ir", "Ir", "Ir", "Ir", "Ir", "Ir", "Ir", "Ir", "Ir", "Ir", "Ir", "Ir", "Ir", "Ir", "Ir", "Ir", "Ir", "Ir", "Ir", "Ir", "Ir", "Ir", "Ir", "Ir", "Ir", "Ir", "Ir", "Ir", "Ir", "Ir", "Ir", "Ir", "Ir", "Ir", "Ir", "Ir", "Ir", "Ir", "Ir", "Ir"], "cartesian_positions_angstrom": [[-1.412, 6.964, -13.934], [3.087, 3.759, -13.932], [0.132, 9.063, -13.927], [1.606, 1.644, -13.92], [2.332, 7.505, -13.916], [4.602, 5.886, -13.923], [-0.615, 3.193, -13.914], [0.836, 5.37, -13.892], [-2.918, 4.844, -13.875], [4.979, 4.041, -12.079], [-1.038, 5.064, -12.008], [-2.432, 2.877, -11.973], [2.625, 5.721, -11.951], [-4.821, 4.61, -11.92], [1.356, 3.416, -11.828], [-0.254, 1.368, -11.828], [-3.185, 6.661, -11.684], [0.414, 7.174, -11.667], [1.697, 1.613, -10.706], [-1.4, 6.513, -10.57], [-0.07, 9.045, -10.357], [3.27, 4.01, -10.358], [-1.356, 2.245, -10.23], [1.865, 6.742, -10.223], [-0.181, 3.872, -10.075], [-3.675, 3.593, -10.066], [1.708, 1.236, -8.541], [-1.669, 6.015, -8.505], [-1.711, 1.238, -8.445], [-3.373, 4.807, -8.418], [3.38, 4.783, -8.405], [0.0, 0.064, -8.389], [1.676, 5.941, -8.374], [-0.006, 4.827, -8.309], [1.697, 2.408, -6.802], [-1.688, 7.193, -6.79], [0.004, 8.374, -6.78], [3.396, 3.575, -6.764], [1.705, 7.204, -6.751], [-1.709, 2.41, -6.745], [-3.379, 3.612, -6.741], [-0.006, 3.571, -6.725], [-3.382, 4.795, -5.063], [1.695, 5.985, -5.069], [0.001, -0.001, -5.084], [-1.687, 5.985, -5.087], [0.003, 4.786, -5.059], [-1.694, 1.193, -5.072], [3.386, 4.784, -5.077], [-5.074, 5.984, -5.095], [-1.692, 7.18, -3.384], [-3.384, 3.59, -3.384], [1.692, 2.393, -3.384], [0.0, 8.376, -3.384], [1.692, 7.18, -3.384], [0.0, 3.59, -3.384], [-1.692, 2.393, -3.384], [3.384, 3.59, -3.384], [-6.769, 4.786, -1.692], [-1.692, 5.983, -1.692], [3.384, 4.786, -1.692], [-5.077, 5.983, -1.692], [-3.384, 4.786, -1.692], [1.692, 5.983, -1.692], [0.0, 4.786, -1.692], [-1.692, 1.197, -1.692], [1.692, 2.393, 0.0], [0.0, 8.376, 0.0], [-1.692, 2.393, 0.0], [3.384, 3.59, 0.0], [-1.692, 7.18, 0.0], [-3.384, 3.59, 0.0], [1.692, 7.18, 0.0], [0.0, 3.59, 0.0], [3.384, 4.786, 1.692], [-5.077, 5.983, 1.692], [0.0, 4.786, 1.692], [-1.692, 1.197, 1.692], [-6.769, 4.786, 1.692], [-1.692, 5.983, 1.692], [-3.384, 4.786, 1.692], [1.692, 5.983, 1.692], [-1.692, 2.393, 3.384], [3.384, 3.59, 3.384], [1.692, 7.18, 3.384], [0.0, 3.59, 3.384], [1.692, 2.393, 3.384], [0.0, 8.376, 3.384], [-1.692, 7.18, 3.384], [-3.384, 3.59, 3.384], [-0.004, 4.783, 5.086], [-1.693, 1.199, 5.08], [-3.388, 4.784, 5.074], [1.689, 5.981, 5.078], [3.384, 4.786, 5.083], [-5.078, 5.986, 5.07], [-0.0, 0.001, 5.07], [-1.694, 5.981, 5.065], [-1.694, 7.174, 6.746], [1.689, 2.399, 6.754], [-0.002, 8.377, 6.757], [-3.393, 3.583, 6.763], [1.687, 7.174, 6.77], [-1.696, 2.391, 6.778], [3.386, 3.588, 6.78], [-0.003, 3.588, 6.792], [-1.706, 5.961, 8.414], [1.691, 1.214, 8.431], [-3.409, 4.798, 8.436], [0.007, 0.019, 8.441], [1.698, 5.963, 8.456], [5.075, 5.974, 8.47], [3.382, 4.795, 8.483], [-0.002, 4.796, 8.498], [-1.706, 7.215, 9.999], [-0.025, 8.331, 10.064], [-1.702, 2.451, 10.079], [1.678, 7.172, 10.096], [1.695, 2.408, 10.109], [-3.412, 3.626, 10.136], [3.399, 3.616, 10.196], [0.007, 3.622, 10.234], [1.383, 1.197, 11.76], [-1.892, 6.262, 11.766], [0.155, 9.13, 11.914], [-3.063, 4.633, 11.921], [1.561, 6.401, 12.05], [-1.777, 1.859, 12.05], [3.659, 4.111, 12.258], [-0.009, 4.002, 12.396], [5.476, 4.774, 13.356], [1.877, 4.263, 13.372], [-0.352, 5.806, 13.517], [-1.958, 3.757, 13.516], [0.24, 2.213, 13.614], [0.922, 8.111, 13.646], [-4.136, 5.266, 13.661], [-2.743, 7.454, 13.703], [3.269, 6.433, 13.769], [2.144, 2.452, 15.57], [-0.871, 7.765, 15.584], [-2.321, 5.584, 15.603], [-3.874, 3.491, 15.614], [-6.144, 5.113, 15.608], [-0.104, 4.037, 15.615], [-1.58, 1.884, 15.624], [1.377, 6.152, 15.628], [3.648, 4.573, 15.627], [3.277, 6.421, 17.561], [-1.978, 3.742, 17.536], [-0.503, 5.898, 17.542], [5.537, 4.828, 17.527], [0.284, 2.173, 17.549], [1.773, 4.292, 17.533], [1.032, 7.999, 17.517], [-4.249, 5.368, 17.508], [-2.74, 7.485, 17.515], [-1.6, 1.897, 19.492], [-0.118, 4.035, 19.48], [1.399, 6.158, 19.492], [-6.11, 5.077, 19.458], [2.145, 2.446, 19.497], [3.663, 4.552, 19.474], [-3.853, 3.49, 19.491], [-2.379, 5.628, 19.463], [-0.853, 7.742, 19.473], [0.28, 2.147, 21.429], [1.751, 4.307, 21.418], [3.286, 6.405, 21.444], [-4.227, 5.364, 21.409], [-2.737, 7.484, 21.428], [5.541, 4.824, 21.399], [-1.993, 3.773, 21.449], [-0.484, 5.89, 21.443], [1.02, 8.022, 21.431]]}, "structure_relaxed_in_r2scan": {"lattice_angstrom": [[6.769, 4.786, 0.0], [-6.769, 4.786, 0.0], [0.549, 0.791, 37.263]], "species": ["Ir", "Ir", "Ir", "Ir", "Ir", "Ir", "Ir", "Ir", "Ir", "Ir", "Ir", "Ir", "Ir", "Ir", "Ir", "Ir", "Ir", "Ir", "B", "B", "As", "As", "B", "B", "As", "As", "As", "As", "As", "B", "B", "B", "As", "B", "B", "B", "As", "As", "B", "B", "As", "As", "B", "As", "B", "As", "B", "As", "B", "As", "B", "As", "B", "As", "B", "As", "B", "As", "B", "As", "B", "As", "B", "As", "B", "As", "B", "As", "B", "As", "B", "As", "B", "As", "B", "As", "B", "As", "B", "As", "B", "As", "B", "As", "B", "As", "B", "As", "B", "As", "B", "As", "B", "As", "B", "As", "B", "As", "B", "B", "As", "As", "B", "B", "As", "As", "As", "As", "B", "B", "As", "As", "B", "B", "B", "As", "B", "B", "B", "As", "As", "As", "As", "As", "B", "B", "As", "As", "B", "B", "Ir", "Ir", "Ir", "Ir", "Ir", "Ir", "Ir", "Ir", "Ir", "Ir", "Ir", "Ir", "Ir", "Ir", "Ir", "Ir", "Ir", "Ir", "Ir", "Ir", "Ir", "Ir", "Ir", "Ir", "Ir", "Ir", "Ir", "Ir", "Ir", "Ir", "Ir", "Ir", "Ir", "Ir", "Ir", "Ir", "Ir", "Ir", "Ir", "Ir", "Ir", "Ir", "Ir", "Ir", "Ir"], "cartesian_positions_angstrom": [[-1.408, 6.962, -13.926], [3.101, 3.748, -13.907], [0.107, 9.077, -13.937], [1.601, 1.639, -13.94], [2.344, 7.5, -13.897], [4.6, 5.883, -13.921], [-0.621, 3.2, -13.892], [0.847, 5.371, -13.885], [-2.928, 4.848, -13.891], [4.984, 4.043, -12.051], [-1.067, 5.081, -12.005], [-2.422, 2.879, -11.958], [2.65, 5.722, -11.942], [-4.829, 4.612, -11.919], [1.329, 3.44, -11.822], [-0.245, 1.361, -11.821], [-3.205, 6.668, -11.686], [0.418, 7.147, -11.626], [1.689, 1.627, -10.702], [-1.429, 6.532, -10.571], [-0.049, 9.034, -10.35], [3.248, 3.983, -10.36], [-1.339, 2.228, -10.225], [1.893, 6.753, -10.207], [-0.226, 3.86, -10.058], [-3.693, 3.606, -10.055], [1.702, 1.236, -8.538], [-1.669, 6.029, -8.502], [-1.718, 1.223, -8.455], [-3.365, 4.814, -8.424], [3.374, 4.757, -8.408], [0.0, 0.059, -8.393], [1.684, 5.933, -8.377], [-0.005, 4.831, -8.315], [1.694, 2.405, -6.792], [-1.687, 7.193, -6.78], [0.006, 8.369, -6.779], [3.393, 3.569, -6.756], [1.71, 7.197, -6.753], [-1.71, 2.4, -6.749], [-3.378, 3.612, -6.749], [-0.01, 3.571, -6.731], [-3.381, 4.795, -5.066], [1.695, 5.986, -5.07], [0.002, -0.001, -5.083], [-1.686, 5.984, -5.084], [0.001, 4.785, -5.061], [-1.696, 1.191, -5.074], [3.384, 4.785, -5.073], [-5.075, 5.982, -5.091], [-1.692, 7.18, -3.384], [-3.384, 3.59, -3.384], [1.692, 2.393, -3.384], [0.0, 8.376, -3.384], [1.692, 7.18, -3.384], [0.0, 3.59, -3.384], [-1.692, 2.393, -3.384], [3.384, 3.59, -3.384], [-6.769, 4.786, -1.692], [-1.692, 5.983, -1.692], [3.384, 4.786, -1.692], [-5.077, 5.983, -1.692], [-3.384, 4.786, -1.692], [1.692, 5.983, -1.692], [0.0, 4.786, -1.692], [-1.692, 1.197, -1.692], [1.692, 2.393, 0.0], [0.0, 8.376, 0.0], [-1.692, 2.393, 0.0], [3.384, 3.59, 0.0], [-1.692, 7.18, 0.0], [-3.384, 3.59, 0.0], [1.692, 7.18, 0.0], [0.0, 3.59, 0.0], [3.384, 4.786, 1.692], [-5.077, 5.983, 1.692], [0.0, 4.786, 1.692], [-1.692, 1.197, 1.692], [-6.769, 4.786, 1.692], [-1.692, 5.983, 1.692], [-3.384, 4.786, 1.692], [1.692, 5.983, 1.692], [-1.692, 2.393, 3.384], [3.384, 3.59, 3.384], [1.692, 7.18, 3.384], [0.0, 3.59, 3.384], [1.692, 2.393, 3.384], [0.0, 8.376, 3.384], [-1.692, 7.18, 3.384], [-3.384, 3.59, 3.384], [-0.003, 4.785, 5.084], [-1.693, 1.199, 5.08], [-3.386, 4.786, 5.075], [1.689, 5.982, 5.077], [3.384, 4.788, 5.081], [-5.078, 5.985, 5.072], [-0.001, 0.002, 5.072], [-1.694, 5.982, 5.067], [-1.694, 7.177, 6.749], [1.692, 2.403, 6.756], [-0.001, 8.38, 6.76], [-3.392, 3.584, 6.765], [1.687, 7.178, 6.766], [-1.694, 2.393, 6.777], [3.387, 3.59, 6.776], [-0.003, 3.59, 6.788], [-1.707, 5.965, 8.42], [1.694, 1.219, 8.44], [-3.407, 4.794, 8.44], [0.012, 0.018, 8.444], [1.696, 5.964, 8.45], [5.077, 5.975, 8.471], [3.384, 4.799, 8.473], [-0.002, 4.8, 8.487], [-1.704, 7.227, 10.004], [-0.016, 8.329, 10.068], [-1.699, 2.451, 10.085], [1.674, 7.152, 10.101], [1.704, 2.421, 10.118], [-3.418, 3.615, 10.145], [3.4, 3.638, 10.197], [0.002, 3.628, 10.232], [1.376, 1.214, 11.752], [-1.928, 6.253, 11.744], [0.192, 9.147, 11.9], [-3.042, 4.622, 11.915], [1.546, 6.378, 12.053], [-1.752, 1.851, 12.042], [3.641, 4.144, 12.273], [-0.018, 4.017, 12.396], [5.49, 4.755, 13.329], [1.857, 4.268, 13.382], [-0.377, 5.831, 13.51], [-1.954, 3.749, 13.51], [0.234, 2.22, 13.615], [0.944, 8.114, 13.63], [-4.118, 5.262, 13.651], [-2.762, 7.466, 13.693], [3.287, 6.421, 13.737], [2.133, 2.452, 15.58], [-0.861, 7.761, 15.578], [-2.33, 5.591, 15.592], [-3.871, 3.485, 15.6], [-6.122, 5.098, 15.597], [-0.105, 4.029, 15.623], [-1.588, 1.883, 15.623], [1.397, 6.131, 15.595], [3.66, 4.563, 15.622], [3.265, 6.426, 17.551], [-1.978, 3.743, 17.526], [-0.494, 5.9, 17.534], [5.545, 4.826, 17.518], [0.271, 2.177, 17.536], [1.785, 4.287, 17.524], [1.036, 7.999, 17.493], [-4.24, 5.365, 17.504], [-2.727, 7.48, 17.49], [-1.605, 1.904, 19.485], [-0.113, 4.034, 19.48], [1.4, 6.156, 19.489], [-6.109, 5.077, 19.45], [2.15, 2.439, 19.495], [3.665, 4.545, 19.469], [-3.852, 3.49, 19.501], [-2.367, 5.621, 19.451], [-0.846, 7.738, 19.476], [0.276, 2.15, 21.426], [1.766, 4.302, 21.425], [3.284, 6.404, 21.452], [-4.237, 5.362, 21.415], [-2.725, 7.473, 21.43], [5.528, 4.828, 21.397], [-1.993, 3.773, 21.465], [-0.472, 5.88, 21.464], [1.03, 8.016, 21.451]]}}], "notes_on_the_results": {"notes": ["in cell 1 the two interfaces together are rich in the semiconductor's anions, as the search could choose among a face's endings and add atoms; a real contact with fewer to draw on could have another barrier", "at hole barriers under 0.23 eV the Fermi level is inside r²SCAN's own valence band, whose holes may hold the barrier up", "in 1 of its 3 cells the two crystals have mixed, so the interface isn't abrupt: the barrier there is that of the mixed layer found, and not of the contact's own crystal and face, and the interface energy includes the heat of that reaction, as far as this thin cell and short search let it go"]}, "run_times": ["structure search with the learned potential PET-MAD, 4 runs (164 to 175 atoms): 546 to 741 s each on 16 vCPUs (AMD EPYC, Intel Xeon).", "r²SCAN relaxation in our DFT code, 3 runs (164 to 175 atoms): 163 to 462 s each on 16 vCPUs (AMD EPYC).", "r²SCAN single point in our DFT code (164 atoms): 913 s on 16 vCPUs (AMD EPYC).", "r²SCAN single point in our DFT code, 2 runs (164 to 175 atoms): 272 to 371 s each on 16 vCPUs (AMD EPYC)."]}